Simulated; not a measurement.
{"formula": "BaLaAuTe2Se", "space_group": "Cmcm", "property": "electric field gradients and quadrupole couplings", "method": {"name": "r²SCAN+rVV10", "program": "dft", "known_error": "These runs use's own PAW data, which differ from the ground state's."}, "notes": ["The gradients are for atoms at rest. Vzz is the tensor's principal value of largest size. A coupling is the size of eQVzz/h, for the isotope's tabulated quadrupole moment Q (Stone, IAEA, INDC(NDS)-0833, 2021).", "Spin–orbit coupling is left out, which can move the gradients at and beside Au and Te. In our tests it moved some heavy elements' by next to nothing, and Bi's in Bi₂Se₃ by over half.", "The remaining notes are on the crystal's structure and ground state.", "Without spin–orbit coupling, a narrow gap in r²SCAN+rVV10 of a compound of Sb, Te, Hg or Tl can be too wide as well as too narrow.", "With spin–orbit coupling a gap in r²SCAN+rVV10 is usually too narrow, so it needn't be nearer the real one than the gap without."], "caution": "Some of these results are doubtful; see the notes after them.", "values": {"sites": {"Ba": {"Vzz_1e21_V_per_m2": -1.81, "asymmetry": 0.02, "isotope": "137Ba", "quadrupole_coupling_size_MHz": 10.4, "highest_NQR_line_MHz": 5.18}, "La": {"Vzz_1e21_V_per_m2": -3.71, "asymmetry": 0.37, "isotope": "139La", "quadrupole_coupling_size_MHz": 18.5, "highest_NQR_line_MHz": 3.91}, "Au": {"Vzz_1e21_V_per_m2": -8.68, "asymmetry": 0.41, "Vzz_axis": "along c", "isotope": "197Au", "quadrupole_coupling_size_MHz": 115, "highest_NQR_line_MHz": 59.0}, "Te": {"Vzz_1e21_V_per_m2": 27.9, "asymmetry": 0.06}, "Se": {"Vzz_1e21_V_per_m2": 16.0, "asymmetry": 1.0}}}, "structure": {"cell": {"a": 4.509, "b": 14.891, "c": 11.219}, "sites": [["Ba", "4c", 0, 0.2661, 0.25], ["La", "4a", 0, 0, 0], ["Au", "4c", 0, 0.5305, 0.25], ["Te", "8f", 0, 0.3518, 0.5605], ["Se", "4c", 0, 0.9263, 0.25]], "relaxed_in": "r²SCAN+rVV10", "starting_structure": "a calculated one from the Open Quantum Materials Database"}, "ground_state": {"method": "r²SCAN+rVV10", "program": "dft", "energy_above_hull_meV_per_atom": 19, "magnetic_order": "none"}, "notes_on_the_results": {"notes": ["By Löwdin's projections in the DFT code, Au's d orbitals hold 9.76 electrons, and dxy + dx²−y² − (dxz + dyz)/2 − dz² is +0.02, with z along the axis of Vzz. These counts move charge from anions to cations, so they compare only between sites with like neighbours, and to about 0.03 electron. A positive imbalance makes Vzz more positive, but uneven p orbitals, which aren't counted, often outweigh it.", "The gradient at Au is less sure than the known error says. Those of linear gold(I) were 11 to 38% too small, and those of square-planar gold(III) up to 1.9 mm/s off, most of all where the measured one is near zero.", "Where the asymmetry is near 1, Vzz's sign and axis say little."]}, "run_times": {"this_property": ["r²SCAN+rVV10 single point with electric field gradients (12 atoms, 120 k-points): 70 s on 4 vCPUs (Intel Xeon).", "r²SCAN+rVV10 single point (12 atoms, 120 k-points): 44 s on 4 vCPUs (AMD EPYC).", "Together these used 7.6 vCPU-minutes."]}}